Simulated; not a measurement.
{"material": "amorphous Sb₂₇Ge₈Se₅₇Te₈", "family": "infrared chalcogenide glasses", "design": {"base": "Se", "second": "Te", "second_percent": 8, "third": "Ge", "third_percent": 8, "fourth": "Sb", "fourth_percent": 27}, "nominal_atomic_percent": {"Ge": 8.0, "Sb": 27.0, "Se": 57.0, "Te": 8.0}, "method": "One cell of this glass, which learned potentials quenched from the melt and DFT then relaxed. One cell's values scatter about the glass's. The melts were cooled under a load, which was chosen to bring six trial glasses near their measured densities. So fast a quench leaves more disorder than a real glass has, and the composition may really crystallise or unmix. VASP then calculated the cells in r²SCAN+rVV10 at one k-point, without spin. A learned potential proposes how the ions follow a strain or a field, and directions in which it slides are pinned. That can leave one cell's modulus a fifth too high. The moduli are Voigt's averages, an upper bound. Neighbours are counted within 0.4 Å of the sum of their covalent radii but not across four-membered rings, and their means are over the atoms. The mean bond length averages each kind of bond's median. The formation energy is from the elements' crystals and molecules, with no correction. The electrons' responses are plain r²SCAN's. The spectrum is of independent electrons on a finer mesh, with the empty bands raised by HSE06's shift. Tauc's line is fitted where α is 100,000 to 400,000 per cm. The index is at 1550 nm, from that spectrum alone. The index leaves out the defects' absorption, below the Tauc gap or under 0.25 eV in r²SCAN. A nearly gapless cell's index can be a fifth from the others'.", "check_against_measurements": {"summary": "Against measurements on chalcogenide films and glasses, this method's mean error, and its root-mean-square error in a change, were: density 3% low and 4% (32 cases, and 1 with no value); Young's modulus 14% low and 20% (32 cases); index 7% high and 11% (18 cases); dielectric constant κ 4% high and 24% (8 cases, and 2 with no value); Tauc gap 22% low and 29% (27 cases). Over amorphous materials of all sorts, they were 1% high and 2% for 50 bond lengths, and 1% high and 13% for 53 coordination numbers. Between like materials the Tauc gap did no better than predicting no change. There were too few cases to judge dielectric constant κ. No formation energy or thermal conductivity was compared.", "properties": {"density": {"bar": "met", "least_change_taken_as_resolved": "10%"}, "Young's modulus": {"bar": "missed, with an error in a change of 20%, against a bar of 13% and 44% for predicting no change", "least_change_taken_as_resolved": "22%"}, "refractive index": {"bar": "missed, with an error in a change of 11%, against a bar of 3.5% and 22% for predicting no change", "least_change_taken_as_resolved": "13%"}, "mean bond length": {"bar": "missed, with an error in a change of 2.7% among films, against a bar of 2% and 22% for predicting no change", "least_change_taken_as_resolved": "4%"}, "mean coordination number": {"bar": "missed, with an error in a change of 13% (15% among films), against a bar of 10% and 69% for predicting no change", "least_change_taken_as_resolved": "17%"}}, "failed": {"Tauc gap, between like materials": "an error in a change of 29%, against a bar of 9% and 24% for predicting no change"}}, "atoms_in_the_cell": {"Ge": 8, "Sb": 28, "Se": 58, "Te": 8}, "density_g_per_cm3": 4.954, "youngs_modulus_gpa": 18.856, "mean_coordination": 2.529, "mean_bond_length_angstrom": 2.59, "formation_energy_ev_per_atom": -0.17, "static_dielectric_constant": 19.998, "refractive_index": 3.093, "tauc_gap_ev": 1.462, "bulk_modulus_gpa": 15.701, "shear_modulus_gpa": 7.253, "electronic_dielectric_constant": 9.612, "hse06_gap_between_levels_at_gamma_ev": 1.328, "failures": [], "structure_from_the_learned_potential": {"cubic_cell_side_angstrom": 14.655, "positions_angstrom": {"Ge": [[14.216, 2.459, 12.142], [3.978, 12.109, 4.58], [9.876, 0.054, 5.919], [2.338, 14.392, 11.899], [7.836, 4.233, 12.183], [2.768, 2.528, 6.276], [2.267, 2.42, 14.349], [6.728, 13.282, 7.029]], "Sb": [[11.839, 13.254, 2.835], [4.041, 6.893, 3.844], [5.305, 3.476, 8.754], [0.45, 10.647, 3.212], [14.01, 4.734, 8.502], [5.258, 6.498, 12.957], [10.185, 6.661, 13.182], [13.39, 2.676, 1.473], [1.036, 0.903, 8.714], [9.644, 4.907, 3.459], [11.12, 3.198, 6.361], [11.973, 7.429, 6.697], [8.371, 10.45, 1.09], [12.695, 6.517, 1.437], [14.532, 10.197, 7.095], [8.177, 9.573, 11.807], [7.887, 9.005, 5.017], [9.923, 13.907, 14.18], [13.457, 9.188, 10.902], [7.72, 12.388, 10.076], [1.857, 7.482, 9.135], [5.972, 13.527, 2.119], [7.137, 5.506, 6.507], [4.092, 2.943, 3.05], [6.796, 1.71, 14.203], [13.183, 14.244, 6.128], [2.254, 8.369, 0.52], [0.87, 11.878, 14.096]], "Se": [[10.815, 1.472, 4.258], [2.094, 3.453, 8.373], [3.829, 8.266, 11.453], [4.706, 8.014, 1.658], [0.283, 6.312, 10.721], [14.622, 9.531, 13.549], [1.538, 3.697, 12.48], [5.928, 11.308, 3.452], [9.26, 1.624, 0.348], [2.794, 10.861, 0.943], [4.448, 12.719, 6.839], [13.082, 2.742, 10.092], [12.381, 14.38, 0.553], [6.557, 5.749, 10.854], [13.654, 2.995, 6.419], [7.895, 3.784, 8.282], [10.019, 8.027, 10.899], [5.223, 11.633, 10.299], [1.774, 0.393, 6.265], [11.881, 5.656, 4.422], [11.043, 12.646, 5.95], [8.883, 12.836, 1.954], [6.957, 8.294, 13.738], [3.674, 0.624, 13.667], [12.505, 2.916, 13.679], [3.387, 13.819, 3.085], [10.719, 4.745, 1.108], [9.825, 10.588, 13.586], [5.095, 2.182, 6.447], [7.054, 13.694, 13.15], [13.119, 10.118, 4.868], [7.604, 14.522, 5.222], [6.948, 14.621, 8.976], [12.743, 6.696, 13.416], [3.544, 4.083, 0.781], [2.406, 12.054, 12.028], [5.736, 4.881, 3.538], [11.513, 5.64, 8.529], [12.274, 9.715, 8.415], [10.129, 4.434, 11.801], [10.418, 1.129, 7.938], [3.309, 0.214, 9.807], [1.127, 9.901, 9.817], [0.752, 8.053, 2.625], [2.051, 3.802, 4.411], [5.416, 8.392, 5.554], [7.097, 2.055, 11.655], [2.426, 10.375, 5.053], [14.654, 0.104, 12.066], [14.453, 12.797, 7.879], [4.846, 5.828, 7.673], [5.687, 12.272, 14.447], [8.062, 11.407, 7.638], [0.88, 1.228, 1.162], [0.07, 4.905, 1.529], [7.16, 4.545, 14.418], [14.275, 13.71, 3.806], [12.78, 11.585, 11.786]], "Te": [[12.447, 10.939, 1.33], [5.392, 9.187, 9.669], [0.276, 7.052, 6.594], [10.55, 9.172, 2.471], [11.395, 12.889, 10.048], [8.793, 7.689, 7.357], [10.895, 0.407, 11.573], [8.109, 7.229, 2.814]]}}, "structure_relaxed_by_dft": {"cubic_cell_side_angstrom": 14.759, "positions_angstrom": {"Ge": [[14.174, 2.183, 12.487], [4.08, 12.139, 4.604], [9.896, 0.207, 5.606], [2.311, 14.447, 12.01], [7.988, 4.256, 12.307], [2.771, 2.538, 6.259], [2.251, 2.459, 14.456], [6.835, 13.517, 6.974]], "Sb": [[12.226, 12.621, 2.855], [4.16, 6.83, 3.813], [5.378, 3.334, 8.756], [0.68, 10.547, 3.209], [14.097, 4.979, 8.735], [5.469, 6.36, 13.226], [10.241, 6.784, 13.399], [13.648, 2.772, 1.717], [0.992, 1.052, 8.806], [9.671, 4.824, 3.488], [11.188, 3.279, 6.554], [11.972, 7.462, 6.676], [8.359, 10.493, 0.869], [12.844, 6.538, 1.522], [14.577, 10.412, 7.087], [8.204, 9.683, 11.712], [7.959, 9.143, 5.228], [9.947, 14.206, 14.694], [13.261, 9.466, 10.694], [7.777, 12.577, 10.052], [1.93, 7.91, 9.476], [5.993, 13.566, 2.168], [7.12, 5.597, 6.623], [4.175, 2.959, 2.985], [6.679, 1.594, 14.309], [13.388, 14.505, 5.921], [2.397, 8.278, 0.537], [1.162, 12.017, 14.386]], "Se": [[10.905, 1.887, 4.256], [2.109, 3.484, 8.347], [3.822, 8.314, 11.394], [4.846, 7.88, 1.574], [0.269, 6.666, 10.915], [14.717, 9.767, 13.73], [1.314, 3.583, 12.571], [6.011, 11.306, 3.47], [8.945, 1.681, 0.819], [3.013, 10.748, 1.007], [4.584, 12.789, 6.823], [12.967, 2.532, 10.462], [12.165, 14.67, 1.314], [6.575, 5.65, 10.987], [13.69, 2.961, 6.771], [7.922, 3.742, 8.289], [10.08, 8.047, 11.063], [5.293, 11.682, 10.171], [1.662, 0.41, 6.339], [11.895, 5.416, 4.626], [11.116, 12.9, 5.363], [9.064, 12.789, 1.976], [6.854, 8.575, 13.65], [3.657, 0.681, 13.736], [12.539, 2.676, 14.101], [3.457, 13.815, 3.066], [10.856, 4.779, 1.193], [9.687, 10.989, 13.49], [5.088, 2.123, 6.395], [7.067, 13.857, 13.364], [13.32, 10.032, 4.768], [7.589, 14.742, 5.068], [6.878, 0.038, 8.969], [12.809, 6.819, 13.641], [3.568, 4.142, 0.733], [2.665, 12.14, 12.296], [5.861, 4.85, 3.533], [11.607, 5.868, 8.69], [12.208, 9.93, 8.254], [10.282, 4.528, 12.036], [10.474, 0.838, 7.763], [3.207, 0.18, 9.888], [0.897, 10.287, 9.923], [0.987, 7.959, 2.704], [2.118, 3.804, 4.357], [5.52, 8.265, 5.597], [7.4, 2.002, 11.846], [2.494, 10.477, 5.187], [14.718, 14.611, 12.285], [14.308, 12.984, 7.798], [4.816, 5.725, 7.8], [5.674, 12.377, 14.605], [8.335, 11.763, 7.59], [0.938, 1.232, 1.212], [0.181, 4.983, 1.452], [7.264, 4.803, 14.508], [14.505, 13.561, 3.734], [12.615, 11.815, 11.725]], "Te": [[12.966, 10.558, 0.835], [5.436, 9.194, 9.637], [0.06, 6.906, 6.714], [10.601, 8.976, 1.984], [11.448, 13.278, 9.934], [8.734, 7.791, 7.587], [11.071, 0.814, 11.298], [8.343, 7.409, 2.974]]}}, "run_times": ["melt and quench on a learned NEP in LAMMPS, and an anneal on PET-MAD-S 1.6, 6 runs (98 to 102 atoms): 702 to 766 s each on 4 vCPUs (Intel Xeon).", "r²SCAN+rVV10 relaxation in VASP, 6 runs (98 to 102 atoms): 757 to 1,343 s each on 16 vCPUs (AMD EPYC, Intel Xeon).", "r²SCAN response to a field in VASP, 3 runs (98 to 102 atoms): 1,241 to 2,827 s each on 16 vCPUs (AMD EPYC, Intel Xeon).", "r²SCAN+rVV10 force constants in VASP, 3 runs (98 to 102 atoms): 472 to 1,036 s each on 16 vCPUs (AMD EPYC).", "r²SCAN+rVV10 elastic constants in VASP, 6 runs (98 to 102 atoms): 633 to 1,860 s each on 16 vCPUs (AMD EPYC, Intel Xeon).", "HSE06 levels in VASP, 4 runs (98 to 102 atoms): 193 to 251 s each on 16 vCPUs (AMD EPYC, Intel Xeon).", "r²SCAN optical spectrum in VASP, 4 runs (98 to 102 atoms): 453 to 762 s each on 16 vCPUs (AMD EPYC, Intel Xeon).", "r²SCAN response to a field in VASP, with no result: 4,746 s on 16 vCPUs (Intel Xeon)."]}